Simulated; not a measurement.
{"material": "Ir(001) on Ta₃N₅(110) (pseudobrookite structure)", "family": "metal films on covalent crystals", "design": {"metal": "Ir(001)", "substrate": "Ta3N5(110)"}, "interface": "Ir(001) on Ta₃N₅(110) (pseudobrookite structure)", "metal_structure": "fcc", "model": "A clean film on a clean face, at 0 K. It is strained to a common cell with at least six of its atoms to a layer, and never to a smaller one or a multiple of that, even where the two lattices match, so it usually meets the face at many different sites. The work of adhesion is the work to part them, or twice the metal's surface energy if that is less. The contact angle follows from it by the Young–Dupré equation.", "method": "r²SCAN+rVV10 with PAW at 450 eV, in the DFT code. The learned potential PET-MAD searched for the face's reconstruction and the film's placing, and DFT relaxed the lowest that it found, with the ceramic's lower half held and the film's outer layers rigid. There is no dipole correction. Each material's crystal and surface energy, and an insulator's band edges, were calculated once beforehand, and aren't among this design's timed runs.", "check_against_measurements": {"summary": "This method failed its check. The work of adhesion was compared with published wetting, mostly read at second hand. Nearly all is of liquid drops, whose works were divided by 0.78, the median ratio of the liquids' measured tensions to the calculated surface energies. On 27 pairs, changes were 0.65 J/m² off, where 0.45 was allowed and predicting none gives 0.61, and the values were 0.7 J/m² too high on average, perhaps because the measured faces were oxidised. Changes of metal on one crystal were 0.44 off, against 0.70, and changes of crystal 0.92, against 0.36. The angle was not scored, and the height and the barrier are unchecked. Only six of the listed crystals were compared, and no film of Sb, Bi or a compound.", "properties": {}}, "warnings": ["A barrier below about 1 eV may be no barrier at all, since r²SCAN's Fermi level stops near its own conduction edge, which lies up to 0.8 eV below HSE06's."], "caution": "Some of these results are doubtful; see the notes after them.", "work_of_adhesion_J_per_m2": 2.43, "work_to_part_J_per_m2": 2.43, "work_to_part_before_sides_relax_J_per_m2": 3.22, "work_to_part_by_PET_MAD_J_per_m2": 2.05, "given_back_as_sides_relax_J_per_m2": {"film": 0.1, "ceramic": 0.69}, "contact_angle_degrees": 108, "metal_surface_energy_J_per_m2": 3.55, "ceramic_surface_energy_mean_of_both_faces_J_per_m2": 1.48, "first_layer_above_highest_ceramic_atom_angstrom": 1.62, "first_layer_to_nearest_ceramic_atom": {"Ir–N": {"least_angstrom": 2.02, "mean_angstrom": 2.59, "film_atoms": 8, "film_atoms_near_the_least": 4, "near_means_within_angstrom": 0.35}, "Ir–Ta": {"least_angstrom": 2.67, "mean_angstrom": 2.96, "film_atoms": 8, "film_atoms_near_the_least": 5, "near_means_within_angstrom": 0.35}}, "in_the_top_angstrom_of_a_cell_of_the_bare_face": "5 N and 3 Ta", "area_angstrom2": 56.2, "film_principal_strains": [0.0095, -0.0531], "angle_as_laid_between_film_shortest_in_plane_bond_and_face_shortest_repeat_degrees": 0.0, "k_mesh": [5, 3, 1], "electron_barrier_with_HSE06_edges_eV": 0.91, "ceramic_HSE06_gap_on_its_mesh_eV": 2.29, "barrier_range_over_the_middle_atoms_eV": 0.22, "barrier_definition": "The bulk's HSE06 conduction edge, lined up on the electrostatic potential at the slab's middle atoms, less the slab's r²SCAN+rVV10 Fermi level. The range is the span of those atoms' line-ups. That span is between single sites of a thin, relaxed slab, and isn't the mean's error. In 173 test designs the innermost atoms alone moved the mean by at most about 0.25 eV.", "bulk_HSE06_and_r2SCAN_edges_seconds_on_16_CPUs": 50, "crystals": ["Ta₃N₅ is indexed in Cmcm, with a = 3.869 Å, b = 10.242 Å, c = 10.269 Å, as DFT relaxed it. It started from the Crystallography Open Database's entry 1005006, which PET-MAD relaxed first."], "structure_relaxed_by_PET_MAD": {"cell_angstrom": [[0.0, 5.474, 0.0], [-10.269, 0.0, 0.0], [0.0, 0.0, 28.208]], "elements": ["N", "N", "N", "Ta", "Ta", "Ta", "N", "N", "N", "N", "Ta", "Ta", "Ta", "N", "N", "N", "N", "N", "N", "Ta", "Ta", "Ta", "N", "N", "N", "N", "Ta", "Ta", "Ta", "N", "N", "N", "N", "N", "N", "Ta", "Ta", "Ta", "N", "N", "N", "N", "Ta", "Ta", "Ta", "N", "N", "N", "Ir", "Ir", "Ir", "Ir", "Ir", "Ir", "Ir", "Ir", "Ir", "Ir", "Ir", "Ir", "Ir", "Ir", "Ir", "Ir", "Ir", "Ir", "Ir", "Ir", "Ir", "Ir", "Ir", "Ir", "Ir", "Ir", "Ir", "Ir", "Ir", "Ir", "Ir", "Ir"], "positions_angstrom": [[-0.776, 0.036, 5.5], [-4.36, 0.037, 5.501], [-7.702, 4.826, 5.829], [-2.567, 4.678, 6.057], [-5.754, 4.143, 6.212], [-9.651, 4.142, 6.213], [-1.256, 3.118, 6.431], [-3.881, 3.115, 6.414], [-9.062, 2.206, 6.679], [-6.342, 2.207, 6.684], [-4.527, 1.451, 7.017], [-0.609, 1.45, 7.02], [-7.702, 0.859, 7.236], [-2.568, 0.352, 7.558], [-9.551, 5.156, 7.774], [-5.855, 5.155, 7.775], [-0.764, 1.585, 9.109], [-4.371, 1.586, 9.109], [-7.702, 0.893, 9.326], [-2.568, 0.529, 9.588], [-5.751, 5.379, 9.769], [-9.652, 5.379, 9.769], [-1.223, 4.551, 10.082], [-3.912, 4.551, 10.082], [-9.049, 3.651, 10.42], [-6.366, 3.653, 10.406], [-4.532, 2.818, 10.683], [-0.616, 2.809, 10.708], [-7.716, 2.192, 10.915], [-2.556, 1.848, 11.131], [-9.492, 1.143, 11.366], [-5.921, 1.157, 11.35], [-0.697, 2.935, 12.792], [-4.406, 2.969, 12.703], [-7.736, 2.31, 13.016], [-2.557, 1.9, 13.176], [-5.754, 1.291, 13.382], [-9.659, 1.249, 13.418], [-1.214, 0.436, 13.684], [-3.912, 0.532, 13.801], [-9.054, 4.978, 13.932], [-6.372, 5.018, 13.894], [-4.511, 4.155, 14.3], [-0.608, 4.159, 14.391], [-7.663, 3.615, 14.525], [-2.584, 3.421, 14.541], [-9.538, 2.449, 15.175], [-5.852, 2.585, 14.954], [-15.718, 4.94, 16.934], [-13.313, 3.542, 16.536], [-10.958, 4.96, 16.979], [-18.497, 4.953, 16.962], [-15.767, 7.689, 16.9], [-13.354, 6.292, 16.648], [-10.959, 7.692, 16.834], [-18.518, 7.706, 16.824], [-17.224, 6.385, 18.762], [-14.656, 6.338, 18.89], [-12.107, 6.371, 18.876], [-9.542, 6.33, 18.853], [-17.217, 3.602, 18.808], [-14.642, 3.582, 18.881], [-12.102, 3.58, 18.895], [-9.529, 3.588, 18.837], [-15.941, 4.964, 20.79], [-13.374, 4.964, 20.79], [-10.807, 4.964, 20.79], [-18.509, 4.964, 20.79], [-15.941, 7.701, 20.79], [-13.374, 7.701, 20.79], [-10.807, 7.701, 20.79], [-18.509, 7.701, 20.79], [-17.225, 6.332, 22.708], [-14.658, 6.332, 22.708], [-12.09, 6.332, 22.708], [-9.523, 6.332, 22.708], [-17.225, 3.595, 22.708], [-14.658, 3.595, 22.708], [-12.09, 3.595, 22.708], [-9.523, 3.595, 22.708]]}, "structure_relaxed_by_DFT": {"cell_angstrom": [[0.0, 5.474, 0.0], [-10.269, 0.0, 0.0], [0.0, 0.0, 28.208]], "elements": ["N", "N", "N", "Ta", "Ta", "Ta", "N", "N", "N", "N", "Ta", "Ta", "Ta", "N", "N", "N", "N", "N", "N", "Ta", "Ta", "Ta", "N", "N", "N", "N", "Ta", "Ta", "Ta", "N", "N", "N", "N", "N", "N", "Ta", "Ta", "Ta", "N", "N", "N", "N", "Ta", "Ta", "Ta", "N", "N", "N", "Ir", "Ir", "Ir", "Ir", "Ir", "Ir", "Ir", "Ir", "Ir", "Ir", "Ir", "Ir", "Ir", "Ir", "Ir", "Ir", "Ir", "Ir", "Ir", "Ir", "Ir", "Ir", "Ir", "Ir", "Ir", "Ir", "Ir", "Ir", "Ir", "Ir", "Ir", "Ir"], "positions_angstrom": [[-0.776, 0.036, 5.5], [-4.36, 0.037, 5.501], [-7.702, 4.826, 5.829], [-2.567, 4.678, 6.057], [-5.754, 4.143, 6.212], [-9.651, 4.142, 6.213], [-1.256, 3.118, 6.431], [-3.881, 3.115, 6.414], [-9.062, 2.206, 6.679], [-6.342, 2.207, 6.684], [-4.527, 1.451, 7.017], [-0.609, 1.45, 7.02], [-7.702, 0.859, 7.236], [-2.568, 0.352, 7.558], [-9.551, 5.156, 7.774], [-5.855, 5.155, 7.775], [-0.764, 1.585, 9.109], [-4.371, 1.586, 9.109], [-7.702, 0.893, 9.326], [-2.568, 0.529, 9.588], [-5.751, 5.379, 9.769], [-9.652, 5.379, 9.769], [-1.223, 4.551, 10.082], [-3.912, 4.551, 10.082], [-9.045, 3.646, 10.409], [-6.369, 3.65, 10.391], [-4.538, 2.825, 10.69], [-0.611, 2.816, 10.715], [-7.709, 2.202, 10.919], [-2.559, 1.85, 11.125], [-9.499, 1.145, 11.345], [-5.909, 1.157, 11.348], [-0.696, 2.913, 12.777], [-4.408, 2.962, 12.7], [-7.74, 2.272, 13.004], [-2.552, 1.897, 13.164], [-5.741, 1.295, 13.377], [-9.66, 1.251, 13.375], [-1.229, 0.421, 13.646], [-3.899, 0.572, 13.948], [-9.067, 4.95, 13.866], [-6.373, 5.007, 13.849], [-4.509, 4.164, 14.304], [-0.629, 4.179, 14.366], [-7.679, 3.62, 14.492], [-2.596, 3.406, 14.518], [-9.545, 2.406, 15.157], [-5.858, 2.6, 14.906], [-15.742, 4.934, 16.896], [-13.309, 3.513, 16.512], [-10.964, 4.941, 16.93], [-18.5, 4.94, 16.922], [-15.781, 7.681, 16.852], [-13.378, 6.262, 16.498], [-10.959, 7.667, 16.792], [-18.498, 7.702, 16.798], [-17.222, 6.361, 18.711], [-14.647, 6.322, 18.808], [-12.117, 6.362, 18.791], [-9.552, 6.317, 18.765], [-17.213, 3.585, 18.737], [-14.64, 3.575, 18.833], [-12.094, 3.559, 18.85], [-9.535, 3.579, 18.754], [-15.941, 4.952, 20.732], [-13.374, 4.952, 20.732], [-10.807, 4.952, 20.732], [-18.509, 4.952, 20.732], [-15.941, 7.69, 20.732], [-13.374, 7.69, 20.732], [-10.807, 7.69, 20.732], [-18.509, 7.69, 20.732], [-17.225, 6.321, 22.65], [-14.658, 6.321, 22.65], [-12.09, 6.321, 22.65], [-9.523, 6.321, 22.65], [-17.225, 3.584, 22.65], [-14.658, 3.584, 22.65], [-12.09, 3.584, 22.65], [-9.523, 3.584, 22.65]]}, "notes_on_the_results": {"warnings": ["The first layer's atoms have moved sideways against one another by 0.6 Å in rms, so that layer has turned or rearranged under the rest of the film, and the results are for that structure. In PET-MAD this placing takes 2.05 J/m² to part, against a median of 1.75 for all 16."]}, "run_times": ["search of a film's placings with PET-MAD (80 atoms): 69 s on 16 vCPUs (AMD EPYC).", "r²SCAN+rVV10 relaxation of a slab, 5 runs (32 to 80 atoms): 51 to 552 s each on 16 vCPUs (AMD EPYC, Intel Xeon).", "r²SCAN+rVV10 levels of a slab (80 atoms): 59 s on 16 vCPUs (Intel Xeon)."]}